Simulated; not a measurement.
{"formula": "Ta2FePtSn2", "space_group": "I-42d", "property": "point defect", "of": {"defect": "N on Sn's site"}, "method": {"name": "r²SCAN supercell at one k-point, searched from several starting structures in PBEsol, corrected for its size, and set against HSE06's band edges", "program": "VASP 6.6.1, with our DFT code for the band edges and the permittivity, and pydefect 0.10.1 for the correction"}, "notes": ["Charges from +1 to −3 were calculated, in a supercell of 60 atoms whose images lie 11.4 Å apart. There, at one mean-value k-point, away from Γ, VASP relaxed 23 defect structures with PBEsol, and then, with r²SCAN, the best at each charge that the defect held. A relaxation stops, often at its first step in the second functional, once it is predicted to gain under 4 meV more in the first or 8 meV in the second, and that gain is counted. One that runs out of steps may have up to 50 meV left. The size correction (after Kumagai and Oba) uses a static permittivity of 31 to 32 by axis.", "This method has missed carriers that trap themselves on low-spin Co in its oxides, so it may miss one on Fe and Pt here, and a level near a band edge may in truth be deeper.", "N₂ is taken as no richer than at 1000 K and 1 bar, and all else is at 0 K.", "The remaining notes are on the crystal's structure and ground state.", "r²SCAN puts the magnetic metals Cr, Fe and Co too low in energy beside many of their compounds, so one that has been made can seem unstable, most of all where that element is among its competing phases.", "In an intermetallic compound, boride, carbide or silicide of a transition metal, the gap in r²SCAN can be too wide as well as too narrow."], "caution": "The crystal's structure or ground state is in some doubt; see the notes after the results.", "values": {"host_band_gap_eV": 1.4, "stable_charges": [1, -1, -3], "further_charges_may_be_stable": true, "transition_levels": [{"charges": "+1/-1", "above_valence_band_eV": 0.52, "below_conduction_band_eV": 0.88}, {"charges": "-1/-3", "above_valence_band_eV": 0.58, "below_conduction_band_eV": 0.83}], "formation_energy_with_fermi_level_at_valence_band_top_eV": {"+1": 5.97, "0": 6.57, "-1": 7.02, "-2": 7.73, "-3": 8.17}, "formation_energy_with_fermi_level_in_mid_gap_eV": 6.07, "growth_for_these_energies": {"favours_the_defect": "most", "chemical_potentials_from_elements_at_0_K_eV": {"N": -2.82, "Sn": 0.0}, "in_equilibrium_with": ["elemental Sn", "solid Ta₄Pt₅Sn₅ from OQMD", "solid Ta₄Fe₂N from the Materials Project", "solid TaFe₂ from the Materials Project"]}, "unpaired_electrons": {"+1": 2, "-1": 2, "-3": 0}}, "structure": {"cell": {"a": 6.107, "c": 12.094}, "sites": [["Ta", "8d", 0.2348, 0.25, 0.125], ["Fe", "4a", 0, 0, 0], ["Pt", "4b", 0, 0, 0.5], ["Sn", "8d", 0.7638, 0.25, 0.125]], "relaxed_in": "r²SCAN", "starting_structure": "a calculated one from the Open Quantum Materials Database"}, "ground_state": {"method": "r²SCAN", "program": "our DFT code", "energy_above_hull_meV_per_atom": 9, "magnetic_order": "none"}, "notes_on_the_results": {"notes": ["Aligned by the mean electrostatic potential, HSE06's valence-band top lies 0.26 eV below r²SCAN's, and its conduction-band bottom 0.13 eV above r²SCAN's, whose gap is 1.01 eV with the supercell's settings. These values leave out spin–orbit coupling, which narrows the ground state's gap by 0.05 eV. Unless it is said below, a deep level stays put while those edges move, so its depth changes by that edge's shift.", "The level (+1/−1) takes more than one electron at once, but there the charge 0 lies 0.07 eV higher, so near that a negative U isn't shown. The level (−1/−3) takes more than one electron at once (negative U), and there the charge −2 lies 0.14 eV higher. At a charge of −1 the hole has a wide orbital made of the band's own states, so that hole's energy is counted from the valence-band top, and moves with it from r²SCAN to HSE06.", "At a charge of +1, with two unpaired electrons and 56% of the atoms' spin on two Fe, it has 2 Fe at 1.84 Å and 5 Ta at 2.00 to 3.20 Å, where Sn had 2 Fe at 2.59 Å, 2 Pt at 2.69 Å and 5 Ta at 2.88 to 3.05 Å (of which 2 Pt are now 3.41 Å away), and lies 1.0 Å off the site. At a charge of −1, with two unpaired electrons and 53% of the atoms' spin on three Fe, it has 1 Fe at 1.86 Å and 2 Ta at 1.97 to 2.01 Å, where Sn had 2 Fe at 2.59 Å, 2 Pt at 2.69 Å and 5 Ta at 2.88 to 3.05 Å (of which 3 Ta are now 3.35 to 4.42 Å away, 1 Fe is now 3.19 Å away and 2 Pt are now 3.12 to 4.14 Å away), and lies 1.7 Å off the site. At a charge of −3, it has 1 Fe at 1.95 Å and 3 Ta at 2.00 to 2.07 Å, where Sn had 2 Fe at 2.59 Å, 2 Pt at 2.69 Å and 5 Ta at 2.88 to 3.05 Å (of which 2 Ta are now 3.68 to 4.29 Å away, 1 Fe is now 3.12 Å away and 2 Pt are now 3.10 to 4.02 Å away), and lies 1.6 Å off the site, and one Ta atom has moved 1.2 Å towards the defect's site.", "The following capture's numbers are only for information, and aren't settled, since a carrier has a wide orbital, which so small a cell confines. At a charge of −2 the defect can capture a hole from the valence-band top, which frees 0.72 eV. The atoms then move, by 16.4 amu^½ Å in mass-weighted distance, and give 0.16 eV to phonons, so the emission peaks at 0.55 eV. By the forces that set off that motion, the phonons' mean energy is 10 meV, and so the Huang–Rhys factor is 16. That makes the band 0.09 eV wide at half its height in the cold, and 0.22 eV at 300 K. The two states' parabolas cross 0.47 eV up, which is the classical barrier to capture without light. Any error in HSE06's gap passes into these energies. This capture is at the level (−1/−2), 0.72 eV above the valence-band top and 0.69 eV below the conduction-band bottom. That isn't among the levels above, since the state at a charge of −2 misses being stable by 0.14 eV where it comes nearest. In that state, with one unpaired electron and 36% of the atoms' spin on two Fe, it has 1 Fe at 1.94 Å and 3 Ta at 1.99 to 2.09 Å, where Sn had 2 Fe at 2.59 Å, 2 Pt at 2.69 Å and 5 Ta at 2.88 to 3.05 Å (of which 2 Ta are now 3.65 to 4.25 Å away, 1 Fe is now 3.11 Å away and 2 Pt are now 3.07 to 3.98 Å away), and lies 1.5 Å off the site, and one Ta atom has moved 1.2 Å towards the defect's site.", "Each charge's spin was chosen at a k-point that splits degenerate levels, and in PBEsol unless another came close there, so a higher one may be the true one. Only the nearest neighbours are listed, so longer bonds may be left out. HSE06 may make the gap of a non-magnetic compound of Fe far too wide, as it does pyrite's by over 1 eV, so levels may lie nearer one edge or both than is given. The edges' error also passes into the formation energies of charged states, and of those with a shallow or localised carrier.", "The remaining notes are on the crystal's structure and ground state.", "The crystal lies 9 meV per atom above another structure of this formula, one from our own calculations in space group R3m."], "on_the_method": {"known_error": "Twenty donors' levels were 0.15 eV from measured ones on average, but the seven deeper than 0.1 eV were 0.4 off and the worst 1.4; formation energies were 0.5 eV off for Schottky and Frenkel pairs, nearly all in halides, and a like calculation of neutral oxygen vacancies was 0.8 eV off."}}, "run_times": {"this_property": ["Our DFT code, r²SCAN single point (12 atoms, 75 k-points): 12 s on 4 vCPUs (AMD EPYC).", "Our DFT code, HSE06 single point with band energies (12 atoms, 75 k-points, bands at 3 k-points): 88 s on 16 vCPUs (AMD EPYC).", "Our DFT code, r²SCAN single point with band energies (12 atoms, 75 k-points, bands at 4 k-points): 9 s on 4 vCPUs (AMD EPYC).", "Our DFT code, r²SCAN DFPT Γ-point phonons, permittivity and Born charges with their ground state (12 atoms, 5×5×5 k-mesh, further k-points of its own for the field's response): 99 s on 16 vCPUs (AMD EPYC).", "pydefect, finite-size charge corrections, 28 runs: 1 to 3 s each on 4 vCPUs, summing to 58 s.", "Its runs, timed or not, include those on the perfect crystal, and any on an element, but not those behind its hull of competing phases."]}}